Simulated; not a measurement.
{"formula": "MgFe2O(PO4)2", "space_group": "Pnma", "property": "Bader charges", "method": {"name": "r²SCAN+U (U = 2.5 eV on Fe), with Bader's analysis of the density", "program": "our DFT code", "known_error": "In our tests on over 100 crystals, our DFT code's and VASP's mean charges of an element differed by 0.01 e in the median, and by about 0.3 e at most, in perchlorates, where our DFT code's match a calculation with all the electrons."}, "notes": ["Sites are numbered by element in the order of the structure's list, and are given only where an element's atoms differ by 0.05 e or more.", "A Bader charge is not an oxidation state: in a salt it's usually smaller, and in an alloy it also counts how the atoms share the space.", "Our own script averages the atoms' charges, and gives any maximum of the density on a bond between two like atoms of a non-metal or metalloid to those atoms.", "The remaining notes are on the crystal's structure and ground state.", "A non-collinear magnetic order, of which none was calculated, may be lower.", "In our tests on oxides, the gap in r²SCAN with a U missed measured ones by 0.5 eV on average, and was about as often too wide as too narrow.", "r²SCAN+U can choose the wrong magnetic order, or give one to a crystal that really has none."], "structure": {"cell": {"a": 14.08, "b": 6.247, "c": 7.242}, "sites": [["Mg", "4c", 0.2234, 0.25, 0.0729], ["Fe", "4a", 0, 0, 0], ["Fe", "4c", 0.1187, 0.25, 0.6408], ["P", "4c", 0.3066, 0.25, 0.6159], ["P", "4c", 0.4239, 0.25, 0.1319], ["O", "4c", 0.0004, 0.25, 0.5119], ["O", "4c", 0.0537, 0.25, 0.8708], ["O", "4c", 0.2353, 0.25, 0.4559], ["O", "4c", 0.2468, 0.25, 0.7953], ["O", "4c", 0.4718, 0.25, 0.3248], ["O", "8d", 0.1342, 0.5398, 0.1098], ["O", "8d", 0.145, 0.5615, 0.618]], "relaxed_in": "r²SCAN+U (U = 2.5 eV on Fe)", "starting_structure": "a calculated one from the Materials Project"}, "values": {"mean_charges_e": {"Mg": 1.8, "Fe": 2.0, "P": 3.88, "O": -1.51}, "charges_of_unlike_sites_e": {"O1": -1.52, "O2": -1.24, "O3": -1.53, "O4": -1.56, "O5": -1.51, "O6": -1.55, "O7": -1.55}, "mean_basin_volumes_Å3": {"Mg": 5.6, "Fe": 7.7, "P": 2.7, "O": 14.7}}, "ground_state": {"method": "r²SCAN+U", "program": "our DFT code", "energy_above_hull_meV_per_atom": 41, "magnetic_order": "ferrimagnetic"}, "run_times": {"this_property": ["Our DFT code, r²SCAN+U single point with Bader charges (56 atoms, 64 k-points, spin-polarised): 2.0 min on 16 vCPUs (AMD EPYC)."]}}